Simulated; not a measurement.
{"formula": "Ca2IrZn3", "space_group": "P6_3/mmc", "property": "relaxed structure and formation energy", "method": {"name": "r²SCAN", "program": "dft", "known_error": "On alloys and other crystals with few anions or none in our tests, it missed measured formation enthalpies by 0.05 eV per atom and volumes by 1.5% on average. Its competing phases and elements may have used any of our builds. Put on one zero, their energies agreed within 0.13 meV per atom in nine of ten, but about one magnetic run in fifty ended in another state."}, "notes": ["A learned potential took the relaxation's first steps, and DFT finished it. No distortion of lower symmetry was looked for, except any that an order of spins or orbitals brings, so the crystal may be unstable against one.", "The values with spin–orbit coupling rest on a further run, with no atom moved. All the others leave it out.", "The hull is built from a list of measured and predicted phases of these elements, in the same method. Most of those were relaxed by a learned potential and then loosely by DFT, which in a few left the potential's cell as it was.", "In our tests the cohesive energies of 22 transition metals missed by 0.4 eV per atom on average, and a compound carries its elements' errors in proportion.", "The states at the Fermi level are averaged over about 0.1 eV.", "The formation energy is relative to fcc Ca, fcc Ir and hcp Zn.", "Our list of phases has no other structure of this formula, so none was compared."], "structure": {"cell": {"a": 5.362, "c": 8.932}, "sites": [["Ca", "4f", "1/3", "2/3", 0.052], ["Ir", "2a", 0, 0, 0], ["Zn", "6h", 0.8388, 0.6776, 0.25]], "relaxed_in": "r²SCAN", "before_relaxation": {"source": "a calculated one from the Alexandria database", "space_group": "P6_3/mmc", "cell": {"a": 5.428, "c": 8.98}, "sites": [["Ca", "4f", "1/3", "2/3", 0.0533], ["Ir", "2a", 0, 0, 0], ["Zn", "6h", 0.838, 0.676, 0.25]]}}, "values": {"formation_energy_eV_per_atom": -0.437, "energy_above_hull_meV_per_atom": 0, "cohesive_energy_eV_per_atom": 3.05, "band_gap_eV": 0.0, "states_at_fermi_level_per_eV_per_atom": 0.58, "unenhanced_sommerfeld_coefficient_mJ_per_K2_per_mol_of_atoms": 1.36, "density_g_per_cm3": 7.0, "volume_Å3_per_atom": 18.54, "magnetic_order": "none", "formation_energy_with_spin_orbit_eV_per_atom": -0.43, "band_gap_with_spin_orbit_eV": 0.0, "states_at_fermi_level_with_spin_orbit_per_eV_per_atom": 0.57, "dimensions_of_bonding": 3, "is_polar": false, "nearest_neighbours_Å": {"Zn–Zn": 2.59, "Ir–Zn": 2.69, "Ca–Ir": 3.13}, "neighbours": {"Ca": "3 Ir at 3.13 Å, 9 Zn (3 at 3.14 and 6 at 3.21 Å) and 4 Ca (3 at 3.23 and 1 at 3.54 Å)", "Ir": "6 Zn at 2.69 Å and 6 Ca at 3.13 Å [icosahedron]", "Zn": "4 Zn (2 at 2.59 and 2 at 2.77 Å), 2 Ir at 2.69 Å and 6 Ca (2 at 3.14 and 4 at 3.21 Å) [icosahedron]"}, "lowest_mixture_of_other_formulas": [{"formula": "CaZn2", "space_group": "Imma", "share_of_atoms": 0.4, "formation_energy_eV_per_atom": -0.318, "structure_is_from": "the Materials Project"}, {"formula": "Ca4Ir3Zn3", "space_group": "Cm", "share_of_atoms": 0.333, "formation_energy_eV_per_atom": -0.494, "structure_is_from": "our own calculations"}, {"formula": "CaIrZn2", "space_group": "Pnma", "share_of_atoms": 0.267, "formation_energy_eV_per_atom": -0.457, "structure_is_by_analogy": true}], "energy_above_that_mixture_meV_per_atom": -23}, "notes_on_the_results": {"notes": ["The relaxed crystal is itself among the listed phases, one from Alexandria.", "No lower state came from starting with parallel or opposed spins."]}, "run_times": {"relaxation_and_ground_state": ["The learned potential PET-MAD, first guess at the structure, which DFT may not use (12 atoms): 19 s on 4 vCPUs (AMD EPYC).", "r²SCAN single point, 8 runs (12 atoms): from 10 s (196 k-points, light settings) to 20 s (196 k-points, spin-polarised, light settings) on 4 vCPUs (AMD EPYC), summing to 2.1 min.", "r²SCAN single point, 3 runs (24 atoms, spin-polarised, light settings): from 15 s (98 k-points) to 19 s (96 k-points) on 16 vCPUs (AMD EPYC), summing to 51 s.", "r²SCAN relaxation (12 atoms, 245 k-points, 5 steps): 11 s on 16 vCPUs (AMD EPYC).", "r²SCAN single point with band energies (12 atoms, 320 k-points, bands at 95 k-points): 12 s on 16 vCPUs (AMD EPYC).", "r²SCAN single point with density of states (12 atoms, 144 k-points, 1,152-point k-mesh for the density of states): 11 s on 16 vCPUs (AMD EPYC).", "r²SCAN+SOC single point with density of states (12 atoms, 144 k-points, 1,152-point k-mesh for the density of states): 33 s on 16 vCPUs (AMD EPYC).", "Together these used 41 vCPU-minutes."]}}